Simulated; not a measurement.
{"material": "amorphous SiO₂/largely crystalline HfO₂ with an oxide layer of 50% Yb and 50% Zr, at 3.6×10¹⁴ cations/cm²", "family": "thinner and thicker dipole layers between amorphous silica and largely crystalline hafnia", "design": {"dopant": "Zr", "codopant": "Yb", "share": 50, "cations": 4}, "added_cations_1e14_per_cm2": {"Yb": 1.81, "Zr": 1.81}, "method": "Learned potentials made this structure. NEP89 quenched the two films, and PET-MAD relaxed them, and then, with every mass set to 25 u, melted the middle of the stack at 5000 K, held it at 3200 K for 4.5 ps, cooled it to 1400 K in 9 ps and then to 100 K, and relaxed it. r²SCAN in VASP at 420 eV (PAW, Γ point, dipole correction) then relaxed it for up to 12 steps, towards 0.12 eV/Å. Atoms tagged 0 stayed where the potentials put them, and those tagged 2 moved as one body. A threshold shift is the vacuum step of a blank, which is the same stack with a layer of HfO₂, less this stack's. The learned potential is poor for open 4f shells, so it melted Lu in place of Yb, and only the DFT relaxation tells the two apart. There Yb is trivalent, with its 4f electrons held in the core, so their levels are left out of the gap. Our DFT code has no PAW file of Eu, Gd or Yb with 4f in the core, so VASP calculated these cells. The undoped ones are our DFT code's. The blank's layer has as many cations as this one. What HSE06 adds to the blank is taken from a blank with eight. No cell was tested for whether bonds still join the silica to the hafnia.", "check_against_measurements": "At this dose the method failed its check. With La, Al and Y, mean shifts from the blank were 0.165 V off, where predicting no shift gives 0.166, though the three came out in the measured order. From the stack with no layer, which wasn't the check's zero, they were 0.05 V off. The measured values were interpolated or scaled from other doses, and the other elements and quantities are unchecked at this one. No measured shift was compared for Yb. No measured shift was compared for Zr.", "limits": "There is no silicon channel, gate metal or fixed charge, and the layer was put at the interface by hand. The potentials have no explicit long-range electrostatics. PET-MAD's energies favour large dipoles more than r²SCAN's do, so it probably exaggerates differences between layers. The slab's free faces can set its gap. The melt's height is fixed by an assumed volume for each oxide, which the added thickness mostly repeats.", "note": "This is one small glass. Its step scatters from glass to glass by 0.6 to 1.2 V, depending on the layer, so only the mean of many is a prediction. A state's shares are of its weight inside VASP's PAW spheres, and another division would give other shares.", "zero_of_the_shifts": "The blank only adds HfO₂ to HfO₂, which should shift nothing, yet its vacuum step lies 0.21 ± 0.05 V from that of the stack with no layer, for an unknown cause. So the zero of these shifts is unsure by about that much, and those from the blank were mostly more negative than the measured ones. This layer's mean shift is negative from the blank and positive from the stack with no layer, so the calculation doesn't show which way it moves a threshold.", "threshold_shift_of_all_cells_V": {"mean": -0.121, "standard_error": 0.069, "cells": 128, "mean_from_the_stack_with_no_layer": 0.092}, "r2SCAN": {"vacuum_step_hafnia_less_silica_eV": -1.388, "slab_gap_eV": 3.901, "highest_filled_state_shares": {"Si": 0.01, "O": 0.94, "Hf": 0.03, "Zr": 0.0, "Yb": 0.02}, "lowest_empty_state_shares": {"Si": 0.01, "O": 0.14, "Hf": 0.49, "Zr": 0.35, "Yb": 0.01}, "threshold_shift_V": 0.236, "largest_force_left_eV_per_angstrom": 0.094, "dopants": {"Yb": {"effective_coordination_number": 4.53, "oxygen_bond_angstrom": 2.159, "share_of_its_oxygens_on_Si": 0.5, "share_of_its_oxygens_on_Hf": 0.5}, "Zr": {"effective_coordination_number": 5.41, "oxygen_bond_angstrom": 2.085, "share_of_its_oxygens_on_Si": 0.5, "share_of_its_oxygens_on_Hf": 0.6}}, "Si_O_Si_bridges": 40, "oxygens_on_one_Si": 17, "O_O_bonds": 0}, "structure_from_the_learned_potentials": {"cell_angstrom": [10.5, 10.5, 28.0], "elements": "Si O O O O Si O Si O O O O O O O O Si O O O O Si Si O Si Si Si Si O O O O O O O O O Si O O O Si Si O O O Si O Si Si Si Si O O Si O O O O O O O Si Si O O Si Si O Si O O Hf O O O Hf O O Hf O Hf Hf Hf O O O Hf Hf Hf O O O O O O O O O O O Hf O Hf Hf O O O Hf Hf O Hf O Hf O O O O O Hf Hf O O O O O Hf O O O O Hf Hf O Hf O O O O O O O Hf Hf O O O O O O Zr Yb Yb Zr O", "tags": "11111001100110100000000001110111011111111100100110011011011010110000000121211111112121121212121212212222112111111121222221222111221221112222122211111111111", "positions_angstrom": [[2.568, 10.092, 11.283], [6.204, 4.309, 11.695], [7.508, 0.901, 13.28], [2.314, 8.503, 11.708], [5.109, 7.846, 13.959], [8.188, 0.898, 6.888], [1.486, 5.811, 5.239], [6.775, 0.515, 14.663], [1.829, 5.866, 12.315], [5.612, 6.841, 7.235], [10.018, 4.666, 8.498], [8.546, 3.679, 10.443], [1.847, 2.765, 15.15], [2.063, 1.444, 7.859], [8.622, 8.886, 10.498], [3.98, 1.221, 5.91], [5.26, 0.381, 6.481], [0.76, 6.857, 7.554], [5.217, 0.581, 8.081], [10.128, 4.132, 5.992], [8.543, 2.496, 7.214], [6.962, 6.324, 8.034], [1.515, 7.2, 6.148], [6.756, 0.891, 6.076], [4.861, 9.972, 9.19], [1.938, 4.761, 11.123], [9.942, 2.741, 10.654], [1.274, 7.403, 12.294], [9.312, 0.175, 5.913], [3.975, 10.358, 10.469], [8.018, 6.19, 11.376], [3.705, 6.682, 15.614], [3.102, 7.544, 6.362], [2.769, 8.295, 17.336], [8.512, 7.878, 13.001], [2.532, 0.494, 12.582], [6.257, 9.445, 9.8], [1.594, 9.605, 16.989], [1.47, 10.418, 10.111], [10.393, 1.814, 9.352], [6.648, 5.408, 9.352], [4.663, 4.043, 12.35], [1.259, 4.335, 5.952], [4.125, 8.691, 8.496], [1.724, 5.626, 9.76], [7.865, 5.227, 7.168], [2.407, 1.551, 6.228], [10.476, 7.315, 11.286], [8.925, 7.626, 11.44], [0.943, 5.465, 8.375], [9.067, 4.085, 7.247], [7.705, 9.164, 9.19], [6.467, 0.628, 18.274], [0.387, 9.993, 7.778], [9.155, 1.116, 13.282], [4.572, 2.737, 13.223], [1.448, 0.438, 5.532], [9.563, 1.733, 11.84], [0.976, 4.628, 16.807], [7.754, 7.709, 8.467], [0.723, 3.663, 11.128], [8.077, 10.421, 8.233], [7.379, 4.794, 10.667], [4.851, 6.337, 14.484], [0.643, 8.482, 5.595], [5.111, 9.277, 6.156], [0.287, 9.986, 6.155], [4.492, 8.036, 7.04], [2.027, 2.975, 5.495], [0.948, 0.635, 8.779], [1.867, 4.512, 7.455], [3.437, 4.128, 11.24], [8.455, 9.793, 21.223], [5.897, 2.828, 18.97], [4.575, 9.786, 22.709], [8.929, 0.99, 17.229], [10.296, 0.925, 18.652], [0.837, 9.504, 18.645], [0.742, 7.718, 13.789], [4.924, 4.561, 18.597], [6.31, 5.844, 15.089], [9.915, 8.008, 18.612], [0.621, 1.031, 22.32], [7.547, 6.033, 17.075], [7.34, 1.044, 20.94], [8.667, 6.059, 18.956], [8.716, 6.782, 15.362], [5.872, 1.039, 22.333], [7.859, 6.054, 13.729], [3.212, 6.277, 21.229], [3.772, 9.87, 19.145], [1.766, 9.779, 22.747], [6.408, 4.341, 17.196], [4.575, 6.28, 22.71], [3.405, 6.287, 19.011], [1.767, 6.276, 22.748], [2.497, 9.882, 15.52], [7.02, 6.292, 22.761], [1.77, 2.778, 22.746], [0.688, 6.424, 18.485], [4.625, 4.536, 20.745], [0.623, 8.03, 22.324], [4.621, 1.034, 20.748], [0.622, 4.529, 22.323], [2.255, 2.74, 17.112], [3.365, 2.81, 19.109], [4.578, 2.788, 22.702], [1.35, 0.762, 17.231], [9.693, 8.619, 14.639], [4.487, 8.045, 18.625], [8.881, 4.284, 16.867], [4.596, 1.202, 18.631], [3.519, 4.475, 17.15], [10.094, 4.498, 18.53], [9.868, 1.043, 20.736], [3.882, 1.578, 16.794], [9.872, 8.038, 20.74], [4.625, 8.029, 20.751], [9.825, 9.793, 22.694], [5.872, 4.539, 22.335], [8.458, 6.292, 21.229], [5.503, 8.909, 17.058], [7.343, 8.041, 20.943], [7.021, 2.79, 22.755], [7.018, 9.79, 22.752], [9.545, 2.019, 14.529], [7.383, 2.568, 17.548], [8.794, 9.792, 19.12], [2.094, 1.029, 20.932], [9.826, 6.287, 22.702], [8.726, 2.85, 19.107], [8.456, 2.793, 21.224], [3.211, 9.78, 21.23], [8.201, 7.995, 17.486], [7.602, 9.898, 17.304], [6.819, 1.644, 15.817], [9.87, 4.541, 20.739], [2.098, 8.028, 20.939], [7.342, 4.546, 20.944], [2.094, 4.528, 20.934], [0.714, 2.778, 18.572], [9.828, 2.789, 22.696], [5.874, 8.036, 22.338], [3.21, 2.781, 21.225], [4.46, 5.361, 13.296], [5.192, 0.04, 14.569], [5.875, 6.49, 18.324], [9.133, 4.707, 13.59], [7.701, 9.722, 15.262], [0.224, 8.752, 16.45], [4.25, 8.913, 15.455], [3.317, 1.425, 14.256], [10.328, 3.775, 15.033], [2.324, 6.109, 17.198], [9.884, 10.181, 13.501]]}, "structure_after_r2SCAN": {"cell_angstrom": [10.5, 10.5, 28.0], "elements": "Si O O O O Si O Si O O O O O O O O Si O O O O Si Si O Si Si Si Si O O O O O O O O O Si O O O Si Si O O O Si O Si Si Si Si O O Si O O O O O O O Si Si O O Si Si O Si O O Hf O O O Hf O O Hf O Hf Hf Hf O O O Hf Hf Hf O O O O O O O O O O O Hf O Hf Hf O O O Hf Hf O Hf O Hf O O O O O Hf Hf O O O O O Hf O O O O Hf Hf O Hf O O O O O O O Hf Hf O O O O O O Zr Yb Yb Zr O", "tags": "11111001100110100000000001110111011111111100100110011011011010110000000121211111112121121212121212212222112111111121222221222111221221112222122211111111111", "positions_angstrom": [[2.6, 10.145, 11.275], [6.33, 4.486, 11.756], [7.712, 1.095, 13.218], [2.421, 8.555, 11.72], [5.271, 7.985, 13.804], [8.188, 0.898, 6.888], [1.486, 5.811, 5.239], [6.963, 0.671, 14.575], [1.877, 5.902, 12.284], [5.612, 6.841, 7.235], [10.018, 4.666, 8.498], [8.624, 3.723, 10.459], [2.076, 2.957, 15.048], [2.063, 1.444, 7.859], [8.682, 8.952, 10.449], [3.98, 1.221, 5.91], [5.26, 0.381, 6.481], [0.76, 6.857, 7.554], [5.217, 0.581, 8.081], [10.128, 4.132, 5.992], [8.543, 2.496, 7.214], [6.962, 6.324, 8.034], [1.515, 7.2, 6.148], [6.756, 0.891, 6.076], [4.861, 9.972, 9.19], [2.031, 4.821, 11.073], [10.037, 2.797, 10.596], [1.365, 7.456, 12.27], [9.312, 0.175, 5.913], [3.986, 10.412, 10.443], [8.162, 6.274, 11.312], [3.914, 6.879, 15.519], [3.102, 7.544, 6.362], [3.03, 8.513, 17.216], [8.644, 7.975, 12.955], [2.597, 0.58, 12.552], [6.256, 9.428, 9.797], [1.849, 9.814, 16.864], [1.471, 10.44, 10.122], [10.412, 1.851, 9.289], [6.689, 5.426, 9.368], [4.76, 4.168, 12.31], [1.259, 4.335, 5.952], [4.125, 8.691, 8.496], [1.765, 5.685, 9.725], [7.865, 5.227, 7.168], [2.407, 1.551, 6.228], [10.593, 7.425, 11.234], [9.041, 7.719, 11.395], [0.943, 5.465, 8.375], [9.067, 4.085, 7.247], [7.706, 9.169, 9.181], [6.741, 0.823, 18.219], [0.387, 9.993, 7.778], [9.364, 1.228, 13.238], [4.711, 2.828, 13.13], [1.448, 0.438, 5.532], [9.751, 1.77, 11.777], [1.236, 4.836, 16.678], [7.754, 7.709, 8.467], [0.844, 3.695, 11.045], [8.077, 10.421, 8.233], [7.486, 4.869, 10.667], [5.005, 6.482, 14.354], [0.643, 8.482, 5.595], [5.111, 9.277, 6.156], [0.287, 9.986, 6.155], [4.492, 8.036, 7.04], [2.027, 2.975, 5.495], [0.948, 0.635, 8.779], [1.867, 4.512, 7.455], [3.555, 4.243, 11.176], [8.774, 10.032, 21.059], [6.159, 3.047, 18.79], [4.893, 10.025, 22.545], [9.205, 1.222, 17.104], [10.581, 1.149, 18.507], [1.114, 9.727, 18.519], [0.832, 7.76, 13.767], [5.201, 4.788, 18.446], [6.452, 5.955, 14.923], [10.194, 8.25, 18.447], [0.939, 1.27, 22.156], [7.818, 6.257, 16.99], [7.658, 1.283, 20.776], [8.943, 6.287, 18.794], [8.863, 6.883, 15.265], [6.19, 1.278, 22.169], [8.014, 6.128, 13.62], [3.531, 6.516, 21.065], [4.044, 10.099, 19.0], [2.084, 10.018, 22.583], [6.699, 4.576, 17.08], [4.893, 6.52, 22.546], [3.69, 6.51, 18.876], [2.085, 6.515, 22.584], [2.73, 10.066, 15.391], [7.338, 6.532, 22.597], [2.088, 3.017, 22.582], [0.935, 6.643, 18.348], [4.943, 4.776, 20.581], [0.941, 8.269, 22.16], [4.939, 1.273, 20.584], [0.94, 4.768, 22.159], [2.531, 2.955, 16.989], [3.654, 3.026, 18.964], [4.896, 3.028, 22.538], [1.622, 0.976, 17.104], [9.817, 8.725, 14.602], [4.747, 8.278, 18.479], [9.15, 4.46, 16.747], [4.878, 1.416, 18.479], [3.78, 4.686, 17.027], [10.373, 4.713, 18.38], [10.186, 1.282, 20.572], [4.125, 1.778, 16.655], [10.19, 8.277, 20.576], [4.943, 8.268, 20.587], [10.143, 10.032, 22.53], [6.19, 4.778, 22.171], [8.776, 6.532, 21.065], [5.75, 9.128, 16.924], [7.661, 8.28, 20.779], [7.339, 3.029, 22.591], [7.336, 10.029, 22.588], [9.803, 2.179, 14.434], [7.666, 2.8, 17.424], [9.088, 10.023, 18.968], [2.412, 1.268, 20.768], [10.144, 6.526, 22.538], [9.005, 3.082, 18.97], [8.774, 3.032, 21.06], [3.529, 10.019, 21.066], [8.484, 8.244, 17.321], [7.864, 10.156, 17.187], [7.04, 1.749, 15.783], [10.188, 4.78, 20.575], [2.417, 8.267, 20.775], [7.661, 4.785, 20.78], [2.413, 4.768, 20.77], [0.984, 3.003, 18.419], [10.146, 3.028, 22.532], [6.192, 8.275, 22.174], [3.529, 3.02, 21.061], [4.472, 5.463, 13.26], [5.39, 0.211, 14.438], [6.131, 6.722, 18.178], [9.318, 4.821, 13.489], [7.891, 9.874, 15.158], [0.461, 8.953, 16.345], [4.486, 9.08, 15.325], [3.453, 1.534, 14.179], [10.563, 3.952, 14.931], [2.576, 6.316, 17.083], [10.048, 10.275, 13.478]]}, "run_times": ["melt and quench of 2 cells with the learned potential PET-MAD, 64 runs (155 atoms): 2,494 to 3,785 s each on 4 vCPUs (AMD EPYC, Intel Xeon).", "r²SCAN relaxation in VASP, 128 runs (155 atoms): 905 to 5,719 s each on 16 vCPUs (AMD EPYC, Intel Xeon).", "HSE06 single point in VASP, 4 runs (155 atoms): 1,157 to 1,692 s each on 16 vCPUs (AMD EPYC, Intel Xeon)."]}